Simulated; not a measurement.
{"formula": "ZnBe3Te4", "space_group": "P-43m", "property": "point defect", "of": {"defect": "Tb on Zn's site"}, "method": {"name": "r²SCAN supercell at one k-point, searched from several starting structures in PBEsol, corrected for its size, and set against HSE06's band edges, with the 4f electrons of Tb held in the core, as many as Tb³⁺ has", "program": "VASP 6.6.1, with our DFT code for the band edges and the permittivity, our DFT code for the search for higher spins, and pydefect 0.10.1 for the correction", "known_error": "This sort of defect wasn't checked systematically, but donors' levels deeper than 0.1 eV were 0.4 eV from measured ones on average, and anion vacancies' 0.6 eV; any level at which the 4f shell of Tb gains or loses an electron is missing, and so is any charge that needs one; formation energies were 0.5 eV off for Schottky and Frenkel pairs, nearly all in halides, and a like calculation of neutral oxygen vacancies was 0.8 eV off."}, "notes": ["The 4f electrons of Tb are held in the core, so any band edge, level or trapping that they would bring is left out.", "The remaining notes are on the crystal's structure and ground state.", "The gap in r²SCAN is typically 20 to 30% too narrow, by our tests.", "With spin–orbit coupling a gap in r²SCAN is usually too narrow, so it needn't be nearer the real one than the gap without."], "caution": "Some of these results are doubtful; see the notes after them.", "values": {"host_band_gap_eV": 2.71, "stable_charges": [1, 0, -1], "transition_levels": [{"charges": "+1/0", "above_valence_band_eV": 1.78, "below_conduction_band_eV": 0.93}, {"charges": "0/-1", "above_valence_band_eV": 2.35, "below_conduction_band_eV": 0.36}], "formation_energy_with_fermi_level_at_valence_band_top_eV": {"+1": 1.44, "0": 3.22, "-1": 5.57, "-2": 8.53}, "formation_energy_with_fermi_level_in_mid_gap_eV": 2.79, "growth_for_these_energies": {"favours_the_defect": "most", "chemical_potentials_from_elements_at_0_K_eV": {"Tb": -2.85, "Zn": -0.21}, "in_equilibrium_with": ["the phases into which the crystal would decompose, in its place", "elemental Be", "solid BeTe from the Materials Project", "solid ZnTe from the Materials Project", "solid Tb₂Te₃ from the Materials Project"]}, "unpaired_electrons_outside_4f_shells": {"+1": 0, "0": 1, "-1": null}, "capture_of_a_carrier": {"charge_before": 0, "captures": "hole", "zero_phonon_line_eV": 1.78, "relaxation_energy_eV": 0.19, "mean_phonon_energy_meV": 42, "huang_rhys_factor": null, "classical_barrier_to_nonradiative_capture_eV": null, "emission_peak_if_radiative_eV": 1.59, "emission_width_at_300_K_eV": 0.26}}, "structure": {"cell": {"a": 5.777}, "sites": [["Zn", "1a", 0, 0, 0], ["Be", "3c", 0, 0.5, 0.5], ["Te", "4e", 0.2595, 0.2595, 0.2595]], "relaxed_in": "r²SCAN", "starting_structure": "a calculated one, made by putting other elements into a structure from the Materials Project or the Crystallography Open Database and relaxing it with the learned potential PET-OMat"}, "ground_state": {"method": "r²SCAN", "program": "our DFT code", "energy_above_hull_meV_per_atom": 17, "magnetic_order": "none"}, "notes_on_the_results": {"notes": ["Charges from +1 to −3 were calculated, in a supercell of 48 atoms whose images lie 10.0 Å apart. There, at one mean-value k-point, away from Γ, VASP relaxed 22 defect structures with PBEsol, and then, with r²SCAN, the best at each charge that the defect held. A relaxation stops, often at its first step in the second functional, once it is predicted to gain under 4 meV more in the first or 8 meV in the second, and that gain is counted. One that runs out of steps may have up to 50 meV left. The size correction (after Kumagai and Oba) uses a static permittivity of 8.8.", "Aligned by the mean electrostatic potential, HSE06's valence-band top lies 0.28 eV below r²SCAN's, and its conduction-band bottom 0.18 eV above r²SCAN's, whose gap is 2.26 eV with the supercell's settings. These values leave out spin–orbit coupling, which narrows the ground state's gap by 0.28 eV. Unless it is said below, a deep level stays put while those edges move, so its depth changes by that edge's shift.", "At a charge of +1, it has 6 Te at 2.86 to 3.22 Å and 3 Be at 2.89 to 2.92 Å, where Zn had 4 Te at 2.60 Å (of which 1 Te is now 4.29 Å away), and lies 1.9 Å off the site. At a charge of 0, with one unpaired electron and 62% of the atoms' spin on one Tb, it has 3 Be at 2.77 to 2.90 Å and 6 Te at 2.90 to 3.17 Å, where Zn had 4 Te at 2.60 Å (of which 1 Te is now 4.48 Å away), and lies 2.1 Å off the site. At a charge of −1, with two unpaired electrons and 60% of the atoms' spin on one Tb, it has 3 Be at 2.69 to 2.75 Å and 6 Te at 2.93 to 3.13 Å, where Zn had 4 Te at 2.60 Å (of which 1 Te is now 4.58 Å away), and lies 2.2 Å off the site.", "These energies put the crystal 17 meV per atom above its competing phases of other formulas, which is within the functional's error, so it is taken as level with them, which narrows the chemical potentials' range or fixes them.", "Where a closed shell's last filled and first empty orbitals lay close in energy and were at least partly localised, our DFT code relaxed it in r²SCAN both without spin and as a triplet. For the charge of −1, where they lay 0.32 eV apart, the triplet was then relaxed in VASP too, and there it lies 0.13 eV lower than the closed shell, and so takes its place. So the spin at −1 is unsure in r²SCAN. For the charge of −3, where they lay 0.50 eV apart, the triplet lies 0.87 eV higher than the closed shell once the spread carriers have moved with the band edges (0.16 eV higher before). So the spin at −3 is unsure in r²SCAN. No state with opposed spins and no net moment was sought.", "At a charge of 0 the defect can capture a hole from the valence-band top, which frees 1.78 eV. The atoms then move, by 2.9 amu^½ Å in mass-weighted distance, and give 0.19 eV to phonons, so the emission peaks at 1.59 eV. Of that relaxation, 0.03 eV is the correction for the cell's size, mostly for the ions' polarisation beyond it. The motion and its forces are only those within the cell. By the forces that set off that motion, the phonons' mean energy is 42 meV. That makes the band 0.21 eV wide at half its height in the cold, and 0.26 eV at 300 K. The classical barrier to capture and the Huang–Rhys factor are too sensitive to the small forces that were left on the initial structure to be given. Any error in HSE06's gap passes into these energies. Stiff modes rule the phonons' mean energy, and far softer ones the atoms' motion, so a Huang–Rhys factor made from that energy couldn't be trusted. This isn't the light of a transition within Tb's own d or f shells, which wasn't calculated. In our tests in GaN, this method's emission peaks were 0.15 to 0.9 eV too low.", "These numbers aren't settled, and are only for information. With the Fermi level at the valence-band top, the formation energy came out at 11.97 eV at a charge of −3.", "Each charge's spin was chosen at a k-point that splits degenerate levels, and in PBEsol unless another came close there or a triplet was run as above, so a higher one may be the true one. At a charge of 0 and −1 it has moved so far that it is really an interstitial beside a vacancy. Only the nearest neighbours are listed, so longer bonds may be left out. HSE06 often makes so wide a gap too narrow, by a few tenths of an eV or, in the widest, by over 2 eV, so levels may lie further from one edge or both than is given, and one just inside the true gap may be missed. The edges' error also passes into the formation energies of charged states, and of those with a shallow or localised carrier."]}, "run_times": {"this_property": ["Our DFT code, r²SCAN single point (8 atoms, 54 k-points): 6 s on 4 vCPUs (AMD EPYC).", "Our DFT code, HSE06 single point (8 atoms, 54 k-points): 15 s on 16 vCPUs (AMD EPYC).", "Our DFT code, r²SCAN single point with band energies (8 atoms, 5×5×5 k-mesh, bands at 4 k-points): 8 s on 4 vCPUs (AMD EPYC).", "Our DFT code, r²SCAN DFPT Γ-point phonons, permittivity and Born charges with their ground state (8 atoms, 5×5×5 k-mesh, further k-points of its own for the field's response): 18 s on 16 vCPUs (AMD EPYC).", "pydefect, finite-size charge corrections, 29 runs: 2 to 3 s each on 4 vCPUs (AMD EPYC), summing to 69 s.", "Our DFT code, r²SCAN relaxation of a supercell's atoms, to compare its spins, 4 runs (48 atoms, 1 k-point): from 1.9 min (3 steps) to 5.8 min (spin-polarised, 4 steps) on 4 vCPUs (Intel Xeon), summing to 13 min.", "Its runs, timed or not, include those on the perfect crystal, and any on an element, but not those behind its hull of competing phases."]}}